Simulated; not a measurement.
{"series": "A molecule breaks one of a surface atom's bonds (the etchant: X₂; the proton's relay: none; the surface: Ge(111), with one H on each top Ge atom; the site: 1; the bond: to *Ge (a back bond); the atom's end groups: X₃; the atom's bonds to the solid: 1; the added atom: Si)", "what_changes": "the halogen X", "about": "These values are gathered from the members' own records, and the series may have further members that aren't given here. A pair of members is compared in the methods that have both. The methods disagree on it if two put it in opposite orders, each by more than any stated margin, and it's otherwise too close to tell if one is within that margin. Signs are counted likewise. A percentage is null where the mean size is within the margin. Agreement between methods doesn't show that they're right.", "quantities": [{"quantity": "the reaction energy, in eV", "methods_and_checks": [{"for": ["Cl", "Br"], "about": "Plane-wave PAW DFT on slabs in VASP 6.6.1, with no zero-point terms. A learned potential proposed the structures, r²SCAN+rVV10 converged them, and any other method is a single point on those. Where 17 saddles from the same search were set against experiments, mostly for small molecules on silicon and metals, r²SCAN+rVV10's energy from the gas was off by 0.38 eV on average (70% of their mean size), and too low in 16. Against seven measured activation energies of eliminations from silanes, halodisilanes and germanes in the gas, r²SCAN+rVV10 with zero-point terms was off by 0.18 eV on average (8%), and missed our mark on the changes between like reactions (0.28 eV off, or about 100% of their mean size). On those molecules ωB97M-V (7%) and CCSD(T) (5%) met our marks. The highest step of one atom's removal didn't predict the measured activation energies of eight whole etches of Si and SiO₂, and missed our mark. Three of those, all by halogens or their atoms, had a stage for which no path to a stable product was found, and the other five were off by 0.8 eV on average (about 80%). These checks, and any counts of repeated searches, are from calculations in our DFT code, another code. The quickest 26 of 28 steps that were searched afresh in both codes had the same sort of outcome, though in one a search found only a part of the path. Their r²SCAN+rVV10 barriers and other energies differed by a mean 0.018 eV (under 2%), and by at most 0.05 eV but for two reaction energies (0.13 and 0.28 eV), whose searches probably found different products. The other 2 weren't compared. RPBE has no dispersion term, so can put a state that dispersion binds, as it does a large adsorbed molecule, far too high. The methods' agreement is therefore also counted without it."}, {"for": ["I"], "about": "Plane-wave PAW DFT on slabs in VASP 6.6.1, with no zero-point terms. A learned potential proposed the structures, r²SCAN+rVV10 converged them, and any other method is a single point on those. Where 17 saddles from the same search were set against experiments, mostly for small molecules on silicon and metals, r²SCAN+rVV10's energy from the gas was off by 0.38 eV on average (70% of their mean size), and too low in 16. Against seven measured activation energies of eliminations from silanes, halodisilanes and germanes in the gas, r²SCAN+rVV10 with zero-point terms was off by 0.18 eV on average (8%), and missed our mark on the changes between like reactions (0.28 eV off, or about 100% of their mean size). On those molecules ωB97M-V (7%) and CCSD(T) (5%) met our marks. The highest step of one atom's removal didn't predict the measured activation energies of eight whole etches of Si and SiO₂, and missed our mark. Three of those, all by halogens or their atoms, had a stage for which no path to a stable product was found, and the other five were off by 0.8 eV on average (about 80%). These checks, and any counts of repeated searches, are from calculations in our DFT code, another code. The quickest 26 of 28 steps that were searched afresh in both codes had the same sort of outcome, though in one a search found only a part of the path. Their r²SCAN+rVV10 barriers and other energies differed by a mean 0.018 eV (under 2%), and by at most 0.05 eV but for two reaction energies (0.13 and 0.28 eV), whose searches probably found different products. The other 2 weren't compared. RPBE has no dispersion term, so can put a state that dispersion binds, as it does a large adsorbed molecule, far too high. The methods' agreement is therefore also counted without it. A value “on a cluster” is a hybrid's on the slab, corrected to the named method on a cluster that is cut from it, and so isn't independent of that hybrid's."}], "members": [{"member": "Cl", "note": "Its own record lists a doubt.", "r²SCAN+rVV10": -3.0, "HSE06-D3(BJ)": -2.68, "rev-vdW-DF2": -2.69, "RPBE": -3.15}, {"member": "Br", "note": "Its own record lists a doubt. A search for the etchant's first reaction there has a record of its own.", "r²SCAN+rVV10": -2.2, "HSE06-D3(BJ)": -1.88, "rev-vdW-DF2": -1.91, "RPBE": -2.45}, {"member": "I", "note": "Its own record lists a doubt.", "r²SCAN+rVV10": -1.3, "HSE06-D3(BJ)": -0.98, "rev-vdW-DF2": -1.08, "RPBE": -1.69, "ωB97M-V on a cluster": -1.07}], "agreement": {"margin": 0.03, "all methods but RPBE and ωB97M-V on a cluster": {"on_each_member's_sign": {"agree": 3, "disagree": 0}, "on_each_pair's_order": {"agree": 3, "disagree": 0}}, "all methods": {"on_each_member's_sign": {"agree": 3, "disagree": 0}, "on_each_pair's_order": {"agree": 3, "disagree": 0}}, "HSE06-D3(BJ) against r²SCAN+rVV10": {"on_each_member's_sign": {"agree": 3, "disagree": 0}, "on_each_pair's_order": {"agree": 3, "disagree": 0}, "mean_difference": 0.32, "mean_absolute_difference_as_percent_of_the_mean_size": 14.8, "mean_absolute_difference_in_changes_between_members_as_percent_of_their_mean_size": 0.0}, "rev-vdW-DF2 against r²SCAN+rVV10": {"on_each_member's_sign": {"agree": 3, "disagree": 0}, "on_each_pair's_order": {"agree": 3, "disagree": 0}, "mean_difference": 0.273, "mean_absolute_difference_as_percent_of_the_mean_size": 12.6, "mean_absolute_difference_in_changes_between_members_as_percent_of_their_mean_size": 5.3}, "RPBE against r²SCAN+rVV10": {"on_each_member's_sign": {"agree": 3, "disagree": 0}, "on_each_pair's_order": {"agree": 3, "disagree": 0}, "mean_difference": -0.263, "mean_absolute_difference_as_percent_of_the_mean_size": 12.2, "mean_absolute_difference_in_changes_between_members_as_percent_of_their_mean_size": 14.1}}}]}